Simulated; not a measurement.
{"material": "amorphous SiO₂/largely crystalline HfO₂ with an oxide layer of 50% Ge and 50% Nb", "family": "dipole layers between amorphous silica and largely crystalline hafnia", "design": {"dopant": "Nb", "codopant": "Ge", "share": 50}, "added_cations_1e14_per_cm2": {"Ge": 3.63, "Nb": 3.63}, "method": "Learned potentials made this structure. NEP89 quenched the two films, and PET-MAD relaxed them, and then, with every mass set to 25 u, melted the middle of the stack at 5000 K, held it at 3200 K for 4.5 ps, cooled it to 1400 K in 9 ps and then to 100 K, and relaxed it. r²SCAN at 500 eV (PAW, Γ point, dipole correction) then relaxed it for up to 12 steps, towards 0.12 eV/Å. Atoms tagged 0 stayed where the potentials put them, and those tagged 2 moved as one body. The undoped stacks' and crystalline oxides' values were calculated beforehand in the DFT code, with the same PAW files. A threshold shift is the vacuum step of a blank, which is the same stack with a layer of HfO₂, less this stack's.", "check_against_measurements": "This method missed its check: for six elements, differences between mean shifts were 0.32 V off, where 0.25 was allowed and predicting no change gives 0.44. That supports a large change's direction, and not its size. The other quantities are unchecked. No measured shift was compared for Ge. No measured shift was compared for Nb.", "limits": "There is no silicon channel, gate metal or fixed charge, and the layer was put at the interface by hand. The potentials have no explicit long-range electrostatics. PET-MAD's energies favour large dipoles more than r²SCAN's do, so it probably exaggerates differences between layers. The slab's free faces can set its gap. The melt's height is fixed by an assumed volume for each oxide, which the added thickness mostly repeats.", "note": "This is one small glass. Its step scatters from glass to glass by 0.6 to 1.2 V, depending on the layer, so only the mean of many is a prediction. A state's shares are as the DFT code divides it among the atoms, and another division would give other shares.", "zero_of_the_shifts": "The blank only adds HfO₂ to HfO₂, which should shift nothing, yet its vacuum step lies 0.26 ± 0.05 V from that of the stack with no layer, for an unknown cause. So the zero of these shifts is unsure by about that much, and those from the blank were mostly more negative than the measured ones. This layer's mean shift is negative from the blank and positive from the stack with no layer, so the calculation doesn't show which way it moves a threshold.", "threshold_shift_of_all_cells_V": {"mean": -0.135, "standard_error": 0.064, "cells": 125, "mean_from_the_stack_with_no_layer": 0.124}, "r2SCAN": {"vacuum_step_hafnia_less_silica_eV": -1.523, "slab_gap_eV": 3.458, "highest_filled_state_shares": {"O": 0.95, "Si": 0.0, "Hf": 0.05, "Nb": 0.0, "Ge": 0.0}, "lowest_empty_state_shares": {"O": 0.35, "Si": 0.01, "Hf": 0.02, "Nb": 0.6, "Ge": 0.02}, "threshold_shift_V": 0.158, "largest_force_left_eV_per_angstrom": 0.886, "dopants": {"Ge": {"effective_coordination_number": 3.98, "oxygen_bond_angstrom": 1.748, "share_of_its_oxygens_on_Si": 0.31, "share_of_its_oxygens_on_Hf": 0.23}, "Nb": {"effective_coordination_number": 4.54, "oxygen_bond_angstrom": 1.904, "share_of_its_oxygens_on_Si": 0.5, "share_of_its_oxygens_on_Hf": 0.12}}, "Si_O_Si_bridges": 42, "oxygens_on_one_Si": 12, "O_O_bonds": 0}, "structure_from_the_learned_potentials": {"cell_angstrom": [10.5, 10.5, 30.0], "elements": "O O O O O Si Si O Si Si Si Si O O O O O O Si O O O Si O Si Si O Si Si O O O O O O Si O O O O Si O O O O Si Si Si O O O Si Si Si O O O O O O O Si O O O Si O O Si Si O O Hf O O O Hf Hf O O O O Hf O O Hf O O Hf O Hf O O O Hf O O O O O Hf Hf O O O O O O O Hf O O O O O O O Hf Hf Hf Hf O O O O O Hf O O Hf Hf O O Hf Hf O O Hf Hf O Hf Hf O O O Nb O Ge O Nb O O O O O Ge Nb O O O Ge Ge Nb O O O O O O O", "tags": "00011101110100101100001110110011101000110001010010101100001001111000111112211211212111211122221112222112222221121112112221112222221211211211122111111111111111111111111111", "positions_angstrom": [[0.65, 7.372, 8.907], [7.923, 1.244, 9.136], [8.606, 9.774, 6.123], [0.349, 10.392, 13.568], [2.872, 0.118, 11.265], [8.244, 6.536, 10.09], [7.054, 9.508, 6.565], [7.42, 5.896, 11.328], [7.99, 2.865, 9.494], [6.341, 4.68, 11.283], [3.577, 5.791, 7.498], [4.16, 6.362, 15.108], [9.646, 9.429, 8.43], [1.666, 3.479, 5.571], [8.931, 7.948, 10.432], [0.365, 2.667, 7.669], [9.891, 4.979, 12.38], [4.547, 1.718, 12.483], [6.63, 6.561, 7.301], [2.725, 1.775, 7.192], [2.504, 6.864, 6.898], [7.392, 6.573, 8.745], [0.424, 1.399, 12.976], [0.436, 1.223, 11.376], [5.487, 2.749, 13.46], [6.426, 0.661, 8.873], [5.58, 0.294, 10.214], [10.013, 4.449, 10.854], [10.016, 9.482, 6.862], [9.395, 3.806, 5.798], [9.15, 3.103, 10.592], [9.435, 5.514, 9.809], [6.043, 10.094, 12.986], [0.58, 0.2, 6.679], [1.827, 2.222, 13.256], [1.262, 1.297, 7.682], [8.175, 3.65, 8.111], [7.003, 2.709, 5.872], [6.626, 3.57, 10.123], [2.584, 6.218, 11.386], [0.353, 3.848, 6.522], [1.536, 0.612, 9.111], [5.041, 6.431, 7.589], [3.177, 3.617, 11.258], [3.737, 4.37, 6.752], [4.069, 6.643, 11.891], [5.783, 1.675, 6.181], [3.136, 2.977, 6.187], [4.07, 3.513, 13.859], [4.432, 2.27, 5.454], [1.5, 8.092, 14.869], [7.929, 3.869, 6.524], [2.488, 4.898, 10.428], [1.402, 0.165, 10.633], [6.676, 9.743, 8.138], [6.801, 7.912, 6.396], [5.627, 1.62, 7.815], [6.175, 0.134, 5.739], [4.975, 5.52, 11.114], [0.434, 5.36, 7.139], [0.163, 8.031, 6.446], [10.23, 8.5, 9.625], [0.676, 9.228, 10.688], [6.393, 3.836, 12.665], [4.136, 6.411, 13.493], [0.928, 6.899, 7.352], [2.892, 5.455, 8.929], [7.207, 5.324, 6.414], [3.207, 2.776, 12.643], [9.615, 5.48, 13.895], [1.016, 4.27, 10.365], [8.985, 6.991, 14.01], [10.341, 2.751, 19.341], [1.632, 0.256, 22.533], [10.376, 8.361, 24.543], [6.853, 6.697, 20.908], [6.878, 8.059, 19.331], [3.379, 1.672, 23.017], [3.473, 6.677, 20.888], [2.608, 9.698, 18.242], [6.88, 0.302, 24.488], [8.557, 9.085, 18.787], [10.377, 6.921, 23.02], [9.249, 1.803, 16.158], [8.449, 6.597, 18.979], [8.639, 5.242, 20.464], [5.128, 8.035, 22.73], [3.394, 9.397, 20.716], [1.688, 0.049, 20.421], [5.852, 4.485, 18.466], [5.128, 9.509, 24.118], [8.639, 5.507, 22.534], [3.378, 0.303, 24.49], [8.625, 8.033, 22.732], [3.14, 2.625, 19.042], [4.458, 0.02, 16.087], [5.169, 1.792, 19.043], [6.874, 8.361, 24.546], [5.128, 2.787, 22.726], [6.88, 5.552, 24.489], [5.128, 4.258, 24.117], [1.68, 5.407, 20.346], [0.101, 9.36, 20.139], [10.381, 5.552, 24.493], [3.378, 5.554, 24.491], [3.379, 8.363, 24.544], [8.639, 0.255, 22.534], [1.631, 5.506, 22.534], [10.38, 0.301, 24.491], [10.175, 7.692, 18.898], [8.711, 3.942, 18.864], [8.629, 2.784, 22.731], [1.483, 3.985, 18.842], [4.539, 8.124, 11.413], [8.59, 4.498, 14.69], [1.628, 8.034, 22.733], [7.243, 3.401, 16.609], [3.545, 8.084, 19.227], [3.377, 6.923, 23.019], [6.876, 6.922, 23.02], [1.629, 9.508, 24.119], [5.16, 6.842, 18.891], [6.864, 4.097, 20.696], [1.754, 7.042, 19.081], [5.133, 0.26, 22.533], [10.38, 3.111, 24.541], [8.629, 9.507, 24.119], [6.877, 3.113, 24.542], [1.631, 2.784, 22.73], [1.631, 4.257, 24.118], [8.716, 10.49, 20.359], [3.381, 3.112, 24.543], [6.945, 9.432, 20.77], [5.203, 5.388, 20.378], [6.878, 1.674, 23.018], [10.34, 6.638, 20.738], [8.65, 1.442, 18.979], [8.632, 4.258, 24.118], [5.188, 0.206, 20.398], [6.93, 1.416, 20.854], [7.002, 2.716, 19.196], [10.38, 1.671, 23.017], [5.13, 5.508, 22.532], [3.346, 1.445, 20.809], [6.502, 1.997, 14.448], [5.162, 9.47, 14.726], [0.542, 5.421, 14.657], [1.2, 6.6, 15.758], [3.21, 2.05, 17.168], [4.658, 10.027, 11.757], [1.466, 0.255, 15.956], [10.358, 1.356, 20.924], [10.401, 4.128, 20.791], [2.834, 5.989, 15.967], [0.122, 6.896, 17.083], [2.914, 0.364, 16.906], [8.374, 2.575, 14.903], [4.659, 7.824, 15.579], [5.276, 9.332, 18.889], [7.629, 6.722, 16.504], [8.338, 7.922, 15.36], [0.576, 9.557, 15.069], [6.668, 5.081, 16.859], [9.563, 9.098, 15.849], [5.297, 5.284, 15.629], [9.603, 2.199, 13.461], [3.744, 9.519, 13.54], [1.444, 1.45, 19.006], [3.542, 4.254, 20.23], [7.012, 8.971, 15.069]]}, "structure_after_r2SCAN": {"cell_angstrom": [10.5, 10.5, 30.0], "elements": "O O O O O Si Si O Si Si Si Si O O O O O O Si O O O Si O Si Si O Si Si O O O O O O Si O O O O Si O O O O Si Si Si O O O Si Si Si O O O O O O O Si O O O Si O O Si Si O O Hf O O O Hf Hf O O O O Hf O O Hf O O Hf O Hf O O O Hf O O O O O Hf Hf O O O O O O O Hf O O O O O O O Hf Hf Hf Hf O O O O O Hf O O Hf Hf O O Hf Hf O O Hf Hf O Hf Hf O O O Nb O Ge O Nb O O O O O Ge Nb O O O Ge Ge Nb O O O O O O O", "tags": "00011101110100101100001110110011101000110001010010101100001001111000111112211211212111211122221112222112222221121112112221112222221211211211122111111111111111111111111111", "positions_angstrom": [[0.65, 7.372, 8.907], [7.923, 1.244, 9.136], [8.606, 9.774, 6.123], [0.708, 10.548, 13.631], [2.917, 0.109, 11.267], [8.301, 6.53, 10.058], [7.054, 9.508, 6.565], [7.506, 5.896, 11.312], [8.039, 2.851, 9.486], [6.427, 4.692, 11.208], [3.577, 5.791, 7.498], [4.677, 6.349, 14.895], [9.646, 9.429, 8.43], [1.666, 3.479, 5.571], [8.958, 7.945, 10.424], [0.365, 2.667, 7.669], [9.998, 4.965, 12.388], [4.689, 1.761, 12.498], [6.63, 6.561, 7.301], [2.725, 1.775, 7.192], [2.504, 6.864, 6.898], [7.392, 6.573, 8.745], [0.626, 1.535, 13.016], [0.552, 1.312, 11.425], [5.636, 2.824, 13.432], [6.426, 0.661, 8.873], [5.576, 0.342, 10.201], [10.074, 4.452, 10.851], [10.016, 9.482, 6.862], [9.395, 3.806, 5.798], [9.207, 3.107, 10.576], [9.502, 5.509, 9.788], [6.277, 10.082, 12.811], [0.58, 0.2, 6.679], [2.01, 2.368, 13.264], [1.262, 1.297, 7.682], [8.175, 3.65, 8.111], [7.003, 2.709, 5.872], [6.674, 3.533, 10.106], [2.726, 6.199, 11.423], [0.353, 3.848, 6.522], [1.536, 0.612, 9.111], [5.041, 6.431, 7.589], [3.325, 3.623, 11.2], [3.737, 4.37, 6.752], [4.254, 6.659, 11.734], [5.783, 1.675, 6.181], [3.136, 2.977, 6.187], [4.245, 3.628, 13.812], [4.432, 2.27, 5.454], [1.951, 8.15, 14.581], [7.929, 3.869, 6.524], [2.566, 4.898, 10.436], [1.439, 0.2, 10.65], [6.676, 9.743, 8.138], [6.801, 7.912, 6.396], [5.627, 1.62, 7.815], [6.175, 0.134, 5.739], [5.086, 5.535, 10.883], [0.434, 5.36, 7.139], [0.163, 8.031, 6.446], [10.248, 8.517, 9.626], [0.654, 9.29, 10.696], [6.51, 3.902, 12.615], [4.632, 6.446, 13.288], [0.928, 6.899, 7.352], [2.892, 5.455, 8.929], [7.207, 5.324, 6.414], [3.387, 2.853, 12.619], [9.835, 5.559, 13.878], [1.096, 4.266, 10.424], [9.261, 7.091, 13.818], [11.373, 3.244, 19.217], [2.676, 0.741, 22.364], [11.421, 8.846, 24.374], [7.891, 7.17, 20.747], [7.895, 8.534, 19.17], [4.424, 2.158, 22.847], [4.489, 7.122, 20.745], [3.466, 10.125, 18.255], [7.925, 0.788, 24.318], [9.582, 9.578, 18.644], [11.422, 7.406, 22.85], [9.149, 1.186, 15.916], [9.467, 7.108, 18.831], [9.645, 5.728, 20.275], [6.172, 8.521, 22.56], [4.434, 9.872, 20.625], [2.696, 0.502, 20.271], [6.829, 4.955, 18.159], [6.173, 9.994, 23.948], [9.684, 5.992, 22.364], [4.423, 0.788, 24.32], [9.67, 8.518, 22.562], [4.161, 3.049, 18.827], [4.986, 0.091, 15.933], [6.16, 2.27, 18.856], [7.919, 8.847, 24.376], [6.172, 3.272, 22.556], [7.924, 6.037, 24.319], [6.173, 4.744, 23.947], [2.715, 5.864, 20.174], [1.094, 9.829, 20.06], [11.426, 6.037, 24.324], [4.423, 6.039, 24.322], [4.424, 8.848, 24.374], [9.684, 0.741, 22.364], [2.675, 5.991, 22.364], [11.425, 0.786, 24.322], [11.189, 8.174, 18.778], [9.753, 4.414, 18.693], [9.673, 3.269, 22.562], [2.518, 4.434, 18.68], [4.605, 8.164, 11.25], [8.777, 4.651, 14.77], [2.672, 8.519, 22.563], [8.003, 3.386, 16.691], [4.555, 8.545, 19.156], [4.421, 7.408, 22.849], [7.92, 7.408, 22.85], [2.673, 9.994, 23.949], [6.169, 7.318, 18.794], [7.868, 4.585, 20.439], [2.787, 7.497, 18.936], [6.178, 0.745, 22.363], [11.425, 3.597, 24.371], [9.673, 9.992, 23.949], [7.921, 3.598, 24.373], [2.676, 3.269, 22.56], [2.675, 4.743, 23.949], [9.736, 10.974, 20.19], [4.425, 3.597, 24.373], [7.954, 9.909, 20.599], [6.23, 5.841, 20.21], [7.922, 2.159, 22.848], [11.369, 7.115, 20.574], [9.719, 1.913, 18.787], [9.676, 4.743, 23.948], [6.211, 0.685, 20.228], [7.967, 1.889, 20.65], [8.041, 3.158, 18.943], [11.424, 2.156, 22.847], [6.174, 5.994, 22.362], [4.354, 1.926, 20.61], [6.662, 2.084, 14.42], [5.592, 9.51, 14.573], [0.752, 5.541, 14.669], [1.713, 6.697, 15.563], [4.031, 2.314, 16.944], [4.717, 10.024, 11.73], [2.025, 0.253, 16.05], [11.389, 1.84, 20.771], [11.435, 4.629, 20.643], [3.298, 5.954, 15.624], [1.04, 7.162, 17.065], [3.558, 0.659, 16.816], [8.521, 2.455, 14.991], [5.171, 7.815, 15.368], [6.259, 9.812, 18.734], [8.22, 6.937, 16.384], [8.83, 8.122, 15.17], [1.143, 9.64, 15.027], [7.427, 5.224, 16.445], [10.132, 9.098, 15.758], [5.855, 5.318, 15.426], [9.858, 2.362, 13.582], [4.009, 9.575, 13.533], [2.438, 1.906, 18.848], [4.589, 4.706, 20.004], [7.481, 9.136, 14.904]]}, "run_times": ["melt and quench of 2 cells with the learned potential PET-MAD, 64 runs (170 atoms): 2,487 to 5,472 s each on 4 vCPUs (AMD EPYC, Intel Xeon).", "r²SCAN relaxation, 128 runs (170 atoms): 121 to 1,749 s each on 16 vCPUs (AMD EPYC, Intel Xeon).", "HSE06 single point, 4 runs (170 atoms): 461 to 986 s each on 16 vCPUs (AMD EPYC, Intel Xeon)."]}